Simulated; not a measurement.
{"formula": "Ba2TaO4", "space_group": "I4/mmm", "property": "electron–phonon coupling and superconductivity", "method": {"name": "Harmonic phonons and their coupling to the electrons by linear response in PBEsol, with spin–orbit coupling, and then the isotropic Eliashberg equations, with an assumed μ* of 0.13, the conventional value (arXiv:cond-mat/9604124), which we take at the phonons' root mean square energy", "program": "dft", "known_error": "In our tests on 11 heavy superconductors it gave 0.4 to 3.4 times the measured transition temperatures, and typically 0.8 times."}, "notes": ["The mesh of phonons stands for a supercell 11 Å wide. The electrons' smearing of 0.4 eV, with which the phonons were calculated, can hide a weak charge-density wave. For the sums over the Fermi surface, the phonons and their coupling were interpolated onto a much denser mesh.", "A transition temperature of zero means that none was found down to 0.1 K.", "Our own script gets the gap at 0 K, which is Δ and not 2Δ, from the isotropic transition by Mitrović's fit, the coherence length from that gap, and the penetration depth from λ and the plasma energy, as means over directions for a crystal without defects.", "It's in PBEsol since we don't run r²SCAN's linear response with spin–orbit coupling."], "caution": "Some of these results are doubtful; see the notes after them.", "structure": {"cell": {"a": 4.086, "c": 13.428}, "sites": [["Ba", "4e", 0, 0, 0.3507], ["Ta", "2a", 0, 0, 0], ["O", "4c", 0, 0.5, 0], ["O", "4e", 0, 0, 0.1507]], "relaxed_in": "r²SCAN", "starting_structure": "a calculated one from the Alexandria database"}, "values": {"electron_phonon_coupling_lambda": 0.37, "lambda_by_the_element_that_moves": {"Ba": 0.12, "Ta": 0.05, "O": 0.21}, "three_lowest_branches_share_of_lambda_percent": 14, "most_strongly_coupled_share_of_the_zone_that_gives_half_of_lambda_percent": 34, "superconducting_temperature_K": 0.22, "superconducting_temperature_at_other_mu_star_K": {"0.10": 0.61, "0.16": 0}, "superconducting_temperature_anisotropic_K": 0.31, "superconducting_temperature_by_mcmillans_formula_K": 0.27, "superconducting_temperature_by_allen_and_dynes_formula_K": 0.28, "superconducting_gap_meV": 0.033, "london_penetration_depth_nm": 71, "coherence_length_nm": 2200, "sommerfeld_coefficient_with_phonon_enhancement_mJ_per_K2_per_mol_of_formula_units": 6.3, "states_of_both_spins_at_fermi_level_per_eV_per_atom": 0.28, "plasma_energy_eV": 3.3, "root_mean_square_fermi_speed_1e6_m_per_s": 0.48, "coupling_weighted_logarithmic_mean_phonon_energy_meV": 23, "coupling_weighted_root_mean_square_phonon_energy_meV": 35, "lambda_times_mean_square_phonon_energy_meV2": 450, "phonon_energy_below_which_half_of_lambda_lies_meV": 26, "highest_phonon_energy_meV": 86}, "ground_state": {"method": "r²SCAN", "program": "dft", "energy_above_hull_meV_per_atom": 37, "magnetic_order": "none"}, "notes_on_the_results": {"notes": ["The values aren't for the structure given, but for the one to which it relaxes again in PBEsol without spin–orbit coupling, where its volume is 2.2% smaller.", "The anisotropic transition temperature is from equations that let the gap vary over the Fermi surface, and follow the density of states away from the Fermi level. At a quarter of that temperature, the middle 90% of the states at the Fermi level have gaps of 0.030 to 0.068 meV, a spread of 94% of their mean. With a transition under 1 K, that spread is unsure, and isn't among the values.", "With an eighth of the points on the mesh for the Fermi surface, λ comes out within 1%, and the transition within 0.1 K. The full mesh's density of states is within 3% of the converged one. The phonons' own mesh wasn't refined. At q = (0.5, 0, 0.5) in the reciprocal axes of the cell that is given, where a distortion would double the primitive cell, the phonons are merely interpolated, so an instability there could be missed."]}, "run_times": {"this_property": ["PBEsol single point, 2 runs (7 atoms): 6 s (100 k-points) and 10 s (800 k-points) on 4 vCPUs (AMD EPYC).", "PBEsol relaxation (7 atoms, 400 k-points, 5 steps): 10 s on 4 vCPUs (AMD EPYC).", "PBEsol+SOC DFPT electron–phonon coupling with its ground state, Boltzmann resistivity and Eliashberg equations (7 atoms, 432 k-points, 16-point q-mesh, 8,192-point fine k- and q-mesh): 2.9 h on 60 vCPUs (Intel Xeon).", "Together these used 177 vCPU-hours."]}}